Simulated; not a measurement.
{"material": "amorphous Si₈₆Mg₁₄ oxynitride with 20% N", "nominal_atomic_percent": {"Mg": 5.2, "N": 12.57, "O": 50.27, "Si": 31.96}, "how_its_cells_were_made": "The learned potential PET-MAD-S 1.6 cooled 6 melts of about 98 atoms (starting temperature 3500 to 4400 K) at 77 to 97 K/ps, with its pressure corrected to DFT's, to 45% of their starting temperature, and then to 300 K in a few ps. VASP, in r²SCAN+rVV10 without spin, then relaxed each glass's atoms and volume at 0 K. Springs kept the hot anions from pairing. So fast a quench leaves more disorder than a real glass has, and the composition may really crystallise or unmix.", "cells": 6, "density": {"method": "The volume that VASP's r²SCAN+rVV10 gave after the learned potential's quench.", "known_error": "It was 4% from the measured density (root mean square) in 45 oxide glasses and dense films.", "g_per_cm3": 2.57}, "thermal_conductivity": {"method": "Calculated by the harmonic theory of Allen and Feldman, in r²SCAN+rVV10 without spin, by our plane-wave PAW DFT code. That relaxed each cell's atoms again at its volume, to 0.003 eV/Å, and found its force constants by perturbation theory, at 500 eV and Γ. They were interpolated to 4×4×4 wavevectors, with the long-ranged forces of the Born charges. A mode's diffusivity sums its couplings to the others by the heat flux, and we gave that sum's delta function a Gaussian's standard deviation of 1.5 to 1.6 meV, which is four spacings of the lower half of the modes. The modes have Bose–Einstein statistics, and the structure is frozen at every temperature. Anharmonicity, the long free paths of sound waves, any electrons' heat and a film's interfaces are left out.", "known_error": "It usually reads low, and it failed its check on films. For about 55 bulk oxide glasses at room temperature, it gave a median 0.8 of the measured value, and 0.65 to 1.1 for eight in ten. About a quarter of those were measured as diffusivities, which we multiplied by our own heat capacities. For 19 oxide and nitride films the median was 0.8 too, but that range was 0.5 to 1.6, and it predicted the changes between one laboratory's films no better than assuming none. In–Zn and In–Ga–Zn oxides read 0.45 to 0.75, and no oxide of Hf or Zr could be checked. Other temperatures are nearly unchecked, and the cold values can be much lower still, as Si₃N₄'s was at 100 K.", "numerical_tests": "In tests on three to fourteen oxide cells each, other k-points, a higher cutoff or HSE06 moved the value at 300 K by under 2%. Twice the atoms moved Al₂O₃'s by 2%, and SiO₂'s by −1 ± 8%. VASP's force constants, with our own sum, agreed within 3% in two cells.", "at_300_k_w_per_m_k": 1.03, "its_standard_error_over_the_cells": 0.03, "by_cell_at_300_k_w_per_m_k": {"1": 0.971, "2": 0.981, "3": 1.1, "4": 1.03, "5": 0.978, "6": 1.11}, "thermal_diffusivity_at_300_k_mm2_per_s": 0.54, "by_temperature_w_per_m_k": {"100 K": 0.46, "150 K": 0.678, "200 K": 0.833, "250 K": 0.945, "300 K": 1.03, "400 K": 1.14, "500 K": 1.21, "600 K": 1.26}}, "minimum_thermal_conductivity": {"method": "Cahill and Pohl's formula, for comparison, with the speeds of sound from Voigt's averages of VASP's r²SCAN+rVV10 elastic constants. For those a learned potential proposed how the ions follow a strain.", "known_error": "For about 75 oxides and nitrides, the value at 300 K was a median 1.0 times the measured one, and 0.7 to 1.6 for eight in ten. Such cells' Young's moduli average about a fifth under the measured ones, so the speeds are probably a tenth low.", "longitudinal_and_transverse_speeds_km_per_s": [7.1, 4.09], "at_300_k_w_per_m_k": 1.2, "at_high_temperature_w_per_m_k": 1.5}, "thermodynamics": {"method": "Our harmonic sums over the same r²SCAN+rVV10 modes of our DFT code, at constant volume.", "known_error": "They weren't checked against measurements. They leave out anharmonicity, expansion, the glass transition and the configurational entropy.", "heat_capacity_j_per_g_k": {"100 K": 0.241, "150 K": 0.398, "200 K": 0.533, "250 K": 0.646, "300 K": 0.741, "400 K": 0.884, "500 K": 0.98, "600 K": 1.04}, "vibrational_entropy_at_300_k_j_per_k_and_mole_of_atoms": 13.2, "zero_point_energy_mev_per_atom": 103.0}, "vibrations": {"method": "Our sums over the same harmonic r²SCAN+rVV10 modes and Allen–Feldman diffusivities of our DFT code, with the cells pooled. A participation ratio is 1 where all atoms share a mode's energy equally.", "known_error": "They weren't checked against measurements. In four cells of various glasses, VASP's wavenumbers agreed within about 5 cm⁻¹ (root mean square). So small a cell describes the lowest band poorly, and overstates a localised mode's participation ratio.", "columns": ["per cent of the modes", "their mean diffusivity in mm²/s", "per cent of the conductivity at 300 K", "their mean participation ratio at Γ", "per cent of the infrared intensity at Γ, by the Born charges of every cell"], "by_wavenumber_per_cm": {"0 to 100": [3.9, 1.033, 12.3, 0.4, 0.1], "100 to 200": [11.3, 0.772, 26.0, 0.45, 0.8], "200 to 300": [12.8, 0.638, 22.5, 0.46, 1.7], "300 to 400": [13.4, 0.53, 17.6, 0.49, 4.2], "400 to 500": [12.0, 0.391, 10.2, 0.46, 9.0], "500 to 600": [7.2, 0.318, 4.1, 0.39, 5.3], "600 to 700": [5.6, 0.31, 2.5, 0.35, 3.7], "700 to 800": [6.9, 0.234, 1.9, 0.28, 5.5], "800 to 900": [6.0, 0.139, 0.8, 0.19, 12.8], "900 to 1000": [6.4, 0.153, 0.7, 0.15, 23.7], "1000 to 1100": [7.6, 0.225, 0.9, 0.19, 20.6], "1100 to 1200": [5.2, 0.262, 0.5, 0.15, 9.6], "1200 to 1300": [1.7, 0.211, 0.1, 0.07, 2.8], "1300 to 1400": [0.1, 0.048, 0.0, 0.02, 0.3]}}, "dielectric_response": {"method": "Perturbation theory in r²SCAN+rVV10 by our DFT code, on a shifted 2×2×2 mesh, with the ions' part from the harmonic modes at Γ. One soft mode can dominate that part in a cell, so these are medians over every cell.", "known_error": "These weren't themselves checked against measurements. In 356 oxide cells both constants were a median 2% above those of a method in VASP, whose static constant erred by about 25% against measured oxides. That one was 1.6 to 1.8 times too high for five of nine films with much La or Zr, and only 0.4 to 0.6 of the four highest measured constants, those of Nb₂O₅, SrTa₂O₆, LaLuO₃ and a bismuth borate.", "electronic_dielectric_constant": 2.59, "static_dielectric_constant": 5.41, "mean_born_charges_e": {"Mg": 2.03, "N": -2.03, "O": -1.72, "Si": 3.16}}, "run_times": ["r²SCAN+rVV10 relaxation, perturbation theory with a field and Allen–Feldman sums in our DFT code, 6 runs (97 to 102 atoms): 299 to 405 s each on 16 vCPUs (AMD EPYC)."]}